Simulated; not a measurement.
{"step": "SiH(CH3)3* → Si(CH3)3* + H*", "face": "Mo(110)", "about": "Part of a network of reactions for the thermal atomic layer deposition of Mo on itself. The slab was cut from the crystal at rev-vdW-DF2's lattice (a = 3.149 Å), and is 6.7 Å thick, with its lowest 50% of atoms held. In rev-vdW-DF2's tests of this slab with Cl, CO and an adatom, a finer k-mesh than the energies' moved an energy of adsorption by up to 0.03 eV (1.5%), a wider cell (where the site was the same) by 0.02 eV (0.8%), and more held layers by 0.02 eV (0.9%), where the percentages are of those energies' mean size. ", "method": "Plane-wave PAW DFT in our DFT code. rev-vdW-DF2 made the structures and vibrations, from starts that learned potentials proposed, and r²SCAN+rVV10, optB88-vdW and RPBE are single points on those structures. optB88-vdW is close kin to rev-vdW-DF2, so their agreement shows little, and RPBE has no dispersion, so it binds large fragments too weakly. A star marks what is adsorbed. Each fragment is alone in its cell on a clean face, where a film that grows is crowded and rough. Energies are electronic, with no zero-point energy unless they say so. The slab is Mo64, with its lowest 32 atoms held, in a cell of 1.12 nm² by 25 Å, with a dipole correction. Its k-mesh is 2×2 shifted for structures and 3×3 for energies, which are extrapolated from a Gaussian smearing of 0.2 eV. Each energy had a search for lower electronic states. rev-vdW-DF2's also tested for a magnet, and the other methods have spin only where it found one. Wavenumbers are with the slab held still, so by the reduced mass the stretch of a bond to one of its atoms is too low, by up to about half where that atom is much the lighter. Reactants and products are each at their lowest found, and apart, from runs that aren't among those timed here. For a metal complex that any cycle doses, a whole silane, H2, O2, O3 and N2O, that is only among the forms in which it lands from the gas. Free molecules and solids were relaxed in rev-vdW-DF2 too, in cells and meshes of their own, and each method has one cutoff for them and the slab. Atoms count as bonded within 1.22 times the sum of their covalent radii plus 0.1 Å, and hollows of different stacking aren't told apart.", "search": "The learned potential PET-MAD began 18 scans and 40 guesses with the bonds half made, and refined the lowest, which it also tried at 24 other places. Another learned potential climbed from 32 copies of the lowest tops. DFT tried 2 of the lowest paths, and a lower one may exist. Moves between sites and conformers are taken to be faster than the step. One calculator jumped between all these structures, which is the likely cause of any warning on its trajectory's energy.", "known_errors": ["Against 15 barriers of small molecules on Ru, Rh, Ir and NiAl, derived from measurements (three are those of functionals that match molecular beams, one of them RPBE), the mean absolute error was 0.41 eV (46% of the mean size) in rev-vdW-DF2, 0.50 (55%) in r²SCAN+rVV10, 0.35 (39%) in optB88-vdW and 0.16 (18%) in RPBE. On average rev-vdW-DF2 put the 7 from the gas 0.56 eV (77%) too low, the 5 splittings on the surface 0.29 eV (31%) too low and the 3 recombinations 0.28 eV (22%) too high. In rev-vdW-DF2, 29 differences between them of over 0.2 eV (0.87 on average) were 58% off, and 86% had the right sign. So rev-vdW-DF2 missed our pass mark (0.2 eV and 25%, with differences under 50% off and 85% right in sign). RPBE met it. Trends between faces are barely tested. No measured case had a halogen, a precursor or a large ligand, or was on Mo or a silicide.", "A random 162 steps were searched again on PET-MAD alone, about three times as hard and from another seed. In rev-vdW-DF2 its top was over 0.1 eV lower (about 14% of a typical barrier) in 24, and that much higher in 11. Only 10 of the lower ones were converged saddles that lead to the products, and those were at most 0.5 eV lower.", "As a test of the program alone, VASP made r²SCAN+rVV10 single points on the same structures for 1099 steps of smaller fragments without spin. Its barriers differed from our DFT code's by a mean 0.004 eV (0.6% of their mean size), and by at most 0.03."], "outcome": "On the lowest proposed path DFT couldn't converge this step's saddle, so the barrier is only an estimate, which may be too high or too low. The top is no stationary point: DFT relaxed it with its reacting coordinates held where PET-MAD's path was highest, and with springs on any other bond within the adsorbate that was about to part. Its distances from the slab were held too, as a first relaxation slid away from that point or was otherwise unsound. ", "reaction_energy_eV": {"rev-vdW-DF2": -1.48, "r²SCAN+rVV10": -1.64, "optB88-vdW": -1.29, "RPBE": -1.11, "range": "0.53 eV, 38% of their mean size (0.35 eV without RPBE)", "signs": "agree"}, "in_rev-vdW-DF2": {"apart": {"SiH(CH3)3*": "no bond to the slab", "Si(CH3)3*": "C to 1 Mo (×2); H to 1 Mo (×2); Si to 3 Mo", "H*": "H to 3 Mo"}, "at_the_top": {"bonds_to_the_slab_Å": {"C1–Mo(s)": [2.65], "H4–Mo(s)": [2.16], "C7–Mo(s)": [2.64], "H8–Mo(s)": [2.16]}, "own_bonds_Å": {"C1–Si5": 1.88, "Si5–H6": 1.49, "Si5–C7": 1.88, "Si5–C11": 1.88}, "bader_charge_e": -0.14, "bader_charges_e": {"C1": -0.79, "Si5": 2.75, "C7": -0.79, "C11": -0.71}, "work_function_eV": {"clean": 4.84, "with_it": 4.03}, "d_band_centre_of_the_bonded_atoms_when_clean_eV": -0.21, "largest_move_of_a_slab_atom_Å": 0.1, "wavenumbers_cm-1": "39i 52 57 70 110 130 164 219 246 249 298 332 596 619 630 658 689 702 770 800 852 861 864 1146 1156 1244 1352 1356 1410 1412 1436 1441 2161 2594 2597 2749 2755 2943 2985 2986 3015 3022", "structure_Å": "C1 0.00 0.00 2.74; H2 -0.89 0.43 2.22; H3 0.37 0.80 3.40; H4 0.86 -0.20 2.04; Si5 -0.42 -1.61 3.62; H6 0.79 -2.48 3.59; C7 -1.81 -2.52 2.74; H8 -1.35 -3.28 2.05; H9 -2.49 -1.81 2.21; H10 -2.46 -3.11 3.40; C11 -0.92 -1.25 5.40; H12 -1.81 -0.60 5.42; H13 -0.12 -0.73 5.94; H14 -1.16 -2.17 5.94; Mo(s) -0.03 0.07 0.10; Mo(s) -1.87 -2.52 0.10"}}, "notes": ["SiH(CH3)3* is taken as it lands from the gas, with no full bond from its Si to the slab. A form with one may be much lower, and may be the one in which it lands on another face.", "In RPBE the reactant lies above the free molecule at this structure, so that method's rates here mean little."], "doubts": ["Some of these results are doubtful; see the notes after them."], "notes_on_the_results": {"doubts": ["On PET-MAD the molecule broke as it landed in 35 of 112 tries, so it probably also has a faster way to split than this one."]}, "run_times": ["a search for a fragment's poses with the learned potential PET-MAD (78 atoms): 502 s on 16 vCPUs (Intel Xeon).", "a search for a step's saddles with the learned potential PET-MAD (78 atoms): 1,177 s on 16 vCPUs (Intel Xeon).", "rev-vdW-DF2 search for a saddle and its ends in our DFT code, with the learned potential PET-MAD choosing the steps, 3 runs (78 atoms): 207 to 4,132 s each on 16 vCPUs (AMD EPYC, Intel Xeon).", "rev-vdW-DF2 relaxation of a slab in our DFT code (64 atoms): 29 s on 16 vCPUs (AMD EPYC).", "rev-vdW-DF2 single point on a slab in our DFT code, with a search for lower electronic states, 3 runs (64 to 78 atoms): 20 to 281 s each on 16 vCPUs (AMD EPYC).", "r²SCAN+rVV10 single point on a slab in our DFT code, with a search for lower electronic states, 2 runs (64 to 78 atoms): 163 to 166 s each on 16 vCPUs (AMD EPYC).", "optB88-vdW single point on a slab in our DFT code, with a search for lower electronic states, 2 runs (64 to 78 atoms): 41 to 52 s each on 16 vCPUs (AMD EPYC).", "RPBE single point on a slab in our DFT code, with a search for lower electronic states, 2 runs (64 to 78 atoms): 45 to 63 s each on 16 vCPUs (AMD EPYC, Intel Xeon).", "searches for saddles and their ends with a learned potential, and not DFT (78 atoms): 9 s on one shared H100.", "rev-vdW-DF2 relaxation of a held top in our DFT code, with the learned potential PET-MAD choosing the steps, 2 runs (78 atoms): 59 to 253 s each on 16 vCPUs (AMD EPYC, Intel Xeon).", "rev-vdW-DF2 force constants of an adsorbate by finite differences in our DFT code, 3 runs (78 atoms): 416 to 1,257 s each on 16 vCPUs (AMD EPYC, Intel Xeon)."]}